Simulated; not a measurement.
{"formula": "HfRuTe", "space_group": "F-43m", "property": "effective masses", "method": {"name": "r²SCAN without spin–orbit coupling or phonons, as the bare bands' conductivity masses, averaged over each edge's carriers at 300 K", "program": "The DFT code and BoltzTraP2 26.3.1", "known_error": "We have no test on the edges of a gap that may lie between d levels, whose masses depend strongly on the functional."}, "notes": ["The distance to the next band is the least at one k-point, among the states within 0.1 eV of the edge.", "Spin–orbit coupling splits a degenerate valence top, and in our tests on nine cubic crystals made the holes' density-of-states mass 1.8 times lighter."], "caution": "The crystal's structure or ground state is in some doubt; see the notes after the results.", "values": {"electron_mass_mₑ": 0.21, "electron_density_of_states_mass_mₑ": 0.19, "effective_density_of_conduction_states_at_300_K_per_cm3": 2.1e+18, "conduction_bottom_at": "Γ", "distance_to_the_next_conduction_band_eV": 1.74, "hole_mass_mₑ": 0.5, "hole_density_of_states_mass_mₑ": 2.0, "effective_density_of_valence_states_at_300_K_per_cm3": 6.9e+19, "valence_top_at": "Γ", "distance_to_the_next_valence_band_eV": 0.0}, "structure": {"cell": {"a": 6.261}, "sites": [["Hf", "4a", 0, 0, 0], ["Ru", "4c", 0.25, 0.25, 0.25], ["Te", "4b", 0.5, 0.5, 0.5]], "relaxed_in": "r²SCAN", "starting_structure": "a calculated one from the Alexandria database"}, "ground_state": {"method": "r²SCAN", "program": "dft", "energy_above_hull_meV_per_atom": 65, "magnetic_order": "none"}, "notes_on_the_results": {"notes": ["Three bands meet at the valence top.", "The remaining notes are on the crystal's structure and ground state.", "In r²SCAN, a gap as narrow as this crystal's is often half the real one, or less."]}, "run_times": {"this_property": ["r²SCAN single point with band energies, 7 runs (3 atoms, 7×7×7 k-mesh): from 7 s (bands at 1 k-point) to 14 s (bands at 320 k-points) on 4 vCPUs, summing to 68 s.", "BoltzTraP2, band interpolation and Boltzmann transport (3 atoms, 4 bands, 587 irreducible k-points): 50 s on 4 vCPUs (AMD EPYC).", "Together these used 7.9 vCPU-minutes."]}}